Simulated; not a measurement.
{"formula": "Ac2HfP2N6", "space_group": "R-3m", "property": "effective masses", "method": {"name": "r²SCAN without spin–orbit coupling or phonons, as the bare bands' conductivity masses, averaged over each edge's carriers at 300 K", "program": "The DFT code and BoltzTraP2 26.3.1", "known_error": "In our tests against HSE06 with spin–orbit coupling, r²SCAN's mean masses were 8% off for the electrons of 12 semiconductors and 13% off for the holes of nine, which were mostly too light."}, "notes": ["A carrier's mass is the harmonic mean over directions.", "The distance to the next band is the least at one k-point, among the states within 0.1 eV of the edge.", "Spin–orbit coupling on its heavy atoms can change the masses markedly.", "Coordinates of k are in the reciprocal axes of the conventional cell.", "The remaining notes are on the crystal's structure and ground state.", "The gap in r²SCAN is typically 20 to 30% too narrow, by our tests.", "With spin–orbit coupling a gap in r²SCAN is usually too narrow, so it needn't be nearer the real one than the gap without."], "values": {"electron_mass_mₑ": 0.69, "electron_masses_by_direction_mₑ": {"in the ab plane": 1.0, "along c": 0.42}, "electron_density_of_states_mass_mₑ": 1.3, "effective_density_of_conduction_states_at_300_K_per_cm3": 3.6e+19, "conduction_bottom_at": "Γ", "distance_to_the_next_conduction_band_eV": 0.0, "hole_mass_mₑ": 0.72, "hole_masses_by_direction_mₑ": {"in the ab plane": 1.2, "along c": 0.4}, "hole_density_of_states_mass_mₑ": 0.83, "effective_density_of_valence_states_at_300_K_per_cm3": 1.9e+19, "valence_top_at": "zone-boundary point k = (0, 0, 1.5)", "distance_to_the_next_valence_band_eV": 0.68}, "structure": {"cell": {"a": 5.686, "c": 16.475}, "sites": [["Ac", "6c", 0, 0, 0.2332], ["Hf", "3a", 0, 0, 0], ["P", "6c", 0, 0, 0.4363], ["N", "18h", 0.1593, 0.8407, 0.588]], "relaxed_in": "r²SCAN", "starting_structure": "a calculated one from the Alexandria database"}, "ground_state": {"method": "r²SCAN", "program": "dft", "energy_above_hull_meV_per_atom": 0, "magnetic_order": "none"}, "notes_on_the_results": {"notes": ["Two bands meet at the conduction bottom, to within 5 meV."]}, "run_times": {"this_property": ["r²SCAN single point with band energies, 2 runs (11 atoms, 4×4×4 k-mesh): 16 s (bands at 49 k-points) and 33 s (bands at 94 k-points) on 4 vCPUs (Intel Xeon).", "r²SCAN single point with band energies, 4 runs (11 atoms, 4×4×4 k-mesh): from 7 s (bands at 242 k-points) to 12 s (bands at 320 k-points) on 16 vCPUs (AMD EPYC), summing to 40 s.", "BoltzTraP2, band interpolation and Boltzmann transport (11 atoms, 4 bands, 555 irreducible k-points): 34 s on 4 vCPUs (AMD EPYC).", "Together these used 16 vCPU-minutes."]}}